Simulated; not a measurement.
{"formula": "BaGaAs", "space_group": "P3m1", "property": "Bader charges", "method": {"name": "r²SCAN+rVV10, with Bader's analysis of the density", "program": "our DFT code", "known_error": "In our tests on over 100 crystals, our DFT code's and VASP's mean charges of an element differed by 0.01 e in the median, and by about 0.3 e at most, in perchlorates, where our DFT code's match a calculation with all the electrons."}, "notes": ["A Bader charge is not an oxidation state: in a salt it's usually smaller, and in an alloy it also counts how the atoms share the space.", "Our own script averages the atoms' charges, and gives any maximum of the density on a bond between two like atoms of a non-metal or metalloid to those atoms."], "caution": "The crystal's structure or ground state is in some doubt; see the notes after the results.", "values": {"mean_charges_e": {"Ba": 1.23, "Ga": -0.05, "As": -1.19}, "mean_basin_volumes_Å3": {"Ba": 28.1, "Ga": 23.3, "As": 33.1}}, "structure": {"cell": {"a": 4.326, "c": 5.211}, "sites": [["Ba", "1a", 0, 0, 0], ["Ga", "1b", "1/3", "2/3", 0.4008], ["As", "1c", "2/3", "1/3", 0.5809]], "relaxed_in": "r²SCAN+rVV10", "starting_structure": "a calculated one from the Alexandria database"}, "ground_state": {"method": "r²SCAN+rVV10", "program": "our DFT code", "energy_above_hull_meV_per_atom": 121, "magnetic_order": "none"}, "notes_on_the_results": {"notes": ["The remaining notes are on the crystal's structure and ground state.", "In r²SCAN+rVV10, a gap as narrow as this crystal's is often half the real one, or less."]}, "run_times": {"this_property": ["Our DFT code, r²SCAN+rVV10 single point with Bader charges (3 atoms, 525 k-points): 15 s on 4 vCPUs (Intel Xeon)."]}}